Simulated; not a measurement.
{"material": "amorphous SiO₂/largely crystalline HfO₂ with an oxide layer of 75% Na and 25% Mo", "family": "dipole layers between amorphous silica and largely crystalline hafnia", "design": {"dopant": "Na", "codopant": "Mo", "share": 25}, "added_cations_1e14_per_cm2": {"Mo": 1.81, "Na": 5.44}, "method": "Learned potentials made this structure. NEP89 quenched the two films, and PET-MAD relaxed them, and then, with every mass set to 25 u, melted the middle of the stack at 5000 K, held it at 3200 K for 4.5 ps, cooled it to 1400 K in 9 ps and then to 100 K, and relaxed it. r²SCAN at 500 eV (PAW, Γ point, dipole correction) then relaxed it for up to 12 steps, towards 0.12 eV/Å. Atoms tagged 0 stayed where the potentials put them, and those tagged 2 moved as one body. The undoped stacks' and crystalline oxides' values were calculated beforehand in the DFT code, with the same PAW files. A threshold shift is the vacuum step of a blank, which is the same stack with a layer of HfO₂, less this stack's.", "check_against_measurements": "This method missed its check: for six elements, differences between mean shifts were 0.32 V off, where 0.25 was allowed and predicting no change gives 0.44. That supports a large change's direction, and not its size. The other quantities are unchecked. No measured shift was compared for Mo. No measured shift was compared for Na.", "limits": "There is no silicon channel, gate metal or fixed charge, and the layer was put at the interface by hand. The potentials have no explicit long-range electrostatics. PET-MAD's energies favour large dipoles more than r²SCAN's do, so it probably exaggerates differences between layers. The slab's free faces can set its gap. The melt's height is fixed by an assumed volume for each oxide, which the added thickness mostly repeats.", "note": "This is one small glass. Its step scatters from glass to glass by 0.6 to 1.2 V, depending on the layer, so only the mean of many is a prediction. A state's shares are as the DFT code divides it among the atoms, and another division would give other shares.", "zero_of_the_shifts": "The blank only adds HfO₂ to HfO₂, which should shift nothing, yet its vacuum step lies 0.26 ± 0.05 V from that of the stack with no layer, for an unknown cause. So the zero of these shifts is unsure by about that much, and those from the blank were mostly more negative than the measured ones.", "threshold_shift_of_all_cells_V": {"mean": -1.388, "standard_error": 0.07, "cells": 127, "mean_from_the_stack_with_no_layer": -1.122}, "r2SCAN": {"vacuum_step_hafnia_less_silica_eV": -1.183, "slab_gap_eV": 2.928, "highest_filled_state_shares": {"O": 0.95, "Si": 0.0, "Hf": 0.04, "Mo": 0.0, "Na": 0.01}, "lowest_empty_state_shares": {"O": 0.41, "Si": 0.02, "Hf": 0.0, "Mo": 0.56, "Na": 0.01}, "threshold_shift_V": -0.506, "largest_force_left_eV_per_angstrom": 0.104, "dopants": {"Mo": {"effective_coordination_number": 4.04, "oxygen_bond_angstrom": 1.786, "share_of_its_oxygens_on_Si": 0.22, "share_of_its_oxygens_on_Hf": 0.44}, "Na": {"effective_coordination_number": 4.35, "oxygen_bond_angstrom": 2.394, "share_of_its_oxygens_on_Si": 0.32, "share_of_its_oxygens_on_Hf": 0.64}}, "Si_O_Si_bridges": 45, "oxygens_on_one_Si": 7, "O_O_bonds": 0}, "structure_from_the_learned_potentials": {"cell_angstrom": [10.5, 10.5, 29.0], "elements": "O O O O O O O O O Si O O Si Si O Si Si Si O O O O O O O Si O O O O O Si O O O O O O O O O O Si Si Si O Si O O O Si O O O Si Si O O Si Si Si O Si O Si Si O O Si O Si Si O Hf O O O O O O O Hf Hf O O O Hf Hf O Hf O O O Hf Hf O Hf O O O Hf O O O O O O Hf O O O O Hf O O Hf O Hf Hf O O O O Hf O Hf O O O O O Hf O Hf Hf O Hf Hf O Hf O Hf O O Mo O O O O Na Na Na O Mo Na Na O O O O Na", "tags": "10010001001010111010110111011000110111100011001000000010111011111011000022212112122111212112221111111212121121222111112212211211122222122122212211111111111111111", "positions_angstrom": [[2.064, 2.457, 10.314], [7.977, 2.748, 7.009], [0.426, 9.484, 7.591], [1.644, 0.575, 14.772], [2.584, 2.646, 5.881], [4.185, 0.449, 6.342], [9.515, 9.741, 5.404], [1.651, 5.821, 9.984], [2.039, 4.202, 7.908], [7.746, 1.691, 8.204], [0.037, 9.99, 12.892], [6.371, 1.012, 7.748], [3.149, 1.908, 9.244], [0.568, 9.525, 5.965], [2.13, 7.34, 15.127], [5.076, 4.407, 9.462], [1.166, 5.6, 11.507], [9.56, 9.828, 8.379], [6.56, 10.357, 10.295], [1.297, 8.131, 5.467], [8.388, 6.447, 10.193], [4.03, 0.676, 9.815], [8.597, 4.931, 5.767], [8.561, 8.41, 12.138], [7.716, 2.088, 9.787], [1.358, 3.143, 11.618], [0.085, 3.268, 6.379], [0.3, 3.168, 15.904], [5.117, 4.363, 11.091], [8.351, 9.051, 7.623], [9.152, 0.88, 8.209], [5.559, 10.349, 7.0], [2.246, 4.385, 12.166], [10.439, 6.782, 11.58], [2.138, 6.81, 7.643], [2.506, 10.162, 12.412], [9.637, 8.963, 9.819], [6.265, 2.095, 11.832], [4.529, 2.976, 13.391], [9.245, 4.48, 8.351], [2.243, 1.184, 8.034], [7.773, 6.522, 7.718], [9.307, 7.695, 10.838], [4.03, 9.667, 12.506], [9.147, 3.828, 6.843], [1.614, 5.299, 5.584], [4.88, 1.637, 14.24], [8.038, 7.598, 5.382], [1.598, 0.23, 5.632], [6.657, 4.666, 8.978], [1.607, 3.85, 6.389], [4.051, 5.562, 8.901], [10.165, 6.702, 6.747], [6.602, 9.758, 5.861], [7.238, 1.131, 11.029], [1.216, 6.734, 6.308], [0.074, 4.197, 11.404], [4.84, 0.321, 13.285], [5.071, 9.944, 9.774], [2.69, 1.112, 6.464], [5.721, 3.546, 12.371], [4.258, 8.397, 13.532], [8.938, 9.764, 13.014], [4.532, 9.083, 11.067], [1.305, 0.425, 13.207], [8.066, 5.465, 8.899], [4.347, 3.015, 8.936], [8.283, 0.564, 12.169], [8.619, 6.443, 6.346], [5.19, 9.317, 8.232], [2.451, 5.576, 8.656], [8.099, 9.102, 6.012], [5.51, 3.955, 21.801], [4.041, 7.455, 23.188], [2.745, 2.208, 23.563], [4.068, 2.633, 19.703], [5.187, 9.205, 23.614], [3.863, 5.174, 19.229], [9.24, 6.527, 19.154], [8.04, 3.956, 21.611], [9.281, 1.834, 19.627], [6.627, 5.705, 22.092], [1.376, 2.208, 22.088], [9.115, 9.878, 18.901], [6.897, 5.409, 19.956], [10.446, 8.481, 17.13], [1.378, 9.207, 22.086], [8.903, 3.82, 19.606], [10.438, 2.205, 23.615], [0.319, 0.474, 19.102], [5.466, 7.16, 18.699], [2.746, 9.21, 23.561], [2.744, 5.711, 23.562], [4.04, 0.455, 23.191], [7.546, 0.552, 19.374], [6.843, 2.48, 19.92], [2.206, 3.89, 19.358], [5.339, 0.625, 18.437], [4.04, 1.508, 15.677], [4.178, 5.663, 14.56], [8.923, 9.656, 16.712], [2.791, 7.457, 21.604], [2.491, 3.348, 17.45], [5.185, 5.704, 23.614], [1.537, 5.87, 19.97], [7.995, 5.708, 23.568], [7.613, 0.831, 17.289], [5.851, 1.773, 16.872], [0.26, 3.958, 21.802], [6.834, 9.241, 20.013], [0.262, 7.457, 21.801], [10.439, 9.207, 23.614], [9.291, 7.456, 23.194], [0.06, 0.78, 17.125], [2.382, 0.481, 17.986], [5.478, 4.027, 19.309], [6.887, 4.271, 13.16], [0.507, 7.398, 18.742], [4.039, 3.954, 23.192], [8.041, 0.457, 21.609], [7.584, 8.331, 17.357], [7.997, 2.208, 23.569], [8.042, 7.456, 21.61], [1.785, 1.746, 16.46], [1.56, 1.964, 19.999], [6.628, 2.207, 22.094], [3.987, 9.234, 19.812], [6.368, 1.772, 14.901], [8.386, 4.047, 17.68], [2.79, 0.457, 21.605], [5.512, 0.457, 21.802], [9.293, 0.455, 23.192], [0.262, 0.457, 21.798], [1.376, 5.708, 22.088], [3.665, 7.29, 19.575], [5.187, 2.206, 23.618], [6.628, 9.206, 22.091], [3.588, 0.637, 19.586], [5.514, 7.456, 21.8], [9.29, 3.956, 23.195], [7.996, 9.209, 23.566], [7.409, 7.441, 19.196], [2.788, 3.957, 21.607], [10.438, 5.707, 23.616], [3.204, 6.917, 13.865], [8.982, 5.082, 15.301], [0.175, 3.943, 18.791], [1.026, 9.169, 19.881], [8.595, 9.768, 14.598], [8.27, 2.356, 13.873], [1.913, 9.136, 16.426], [5.346, 9.021, 17.573], [2.186, 6.711, 12.412], [9.904, 4.521, 16.674], [6.445, 4.846, 15.316], [2.893, 5.585, 16.723], [1.001, 1.923, 12.622], [2.503, 7.521, 18.039], [5.729, 3.646, 17.373], [0.514, 5.841, 17.054], [8.689, 5.443, 12.663]]}, "structure_after_r2SCAN": {"cell_angstrom": [10.5, 10.5, 29.0], "elements": "O O O O O O O O O Si O O Si Si O Si Si Si O O O O O O O Si O O O O O Si O O O O O O O O O O Si Si Si O Si O O O Si O O O Si Si O O Si Si Si O Si O Si Si O O Si O Si Si O Hf O O O O O O O Hf Hf O O O Hf Hf O Hf O O O Hf Hf O Hf O O O Hf O O O O O O Hf O O O O Hf O O Hf O Hf Hf O O O O Hf O Hf O O O O O Hf O Hf Hf O Hf Hf O Hf O Hf O O Mo O O O O Na Na Na O Mo Na Na O O O O Na", "tags": "10010001001010111010110111011000110111100011001000000010111011111011000022212112122111212112221111111212121121222111112212211211122222122122212211111111111111111", "positions_angstrom": [[2.085, 2.554, 10.313], [7.977, 2.748, 7.009], [0.426, 9.484, 7.591], [1.437, 0.428, 14.437], [2.584, 2.646, 5.881], [4.185, 0.449, 6.342], [9.515, 9.741, 5.404], [1.528, 5.782, 9.902], [2.039, 4.202, 7.908], [7.746, 1.691, 8.204], [-0.195, 9.868, 12.661], [6.371, 1.012, 7.748], [3.136, 1.936, 9.247], [0.568, 9.525, 5.965], [1.884, 7.034, 14.797], [5.077, 4.419, 9.45], [1.026, 5.595, 11.418], [9.56, 9.828, 8.379], [6.444, 10.379, 10.3], [1.297, 8.131, 5.467], [8.393, 6.425, 10.175], [3.97, 0.673, 9.817], [8.597, 4.931, 5.767], [8.329, 8.383, 11.971], [7.681, 2.11, 9.763], [1.144, 3.149, 11.514], [0.085, 3.268, 6.379], [-0.135, 3.02, 15.449], [5.048, 4.488, 11.069], [8.351, 9.051, 7.623], [9.152, 0.88, 8.209], [5.559, 10.349, 7.0], [1.892, 4.384, 12.306], [10.376, 6.812, 11.63], [2.138, 6.81, 7.643], [2.223, 10.099, 12.024], [9.654, 8.943, 9.798], [6.118, 2.187, 11.713], [4.321, 3.047, 13.218], [9.245, 4.48, 8.351], [2.243, 1.184, 8.034], [7.773, 6.522, 7.718], [9.254, 7.691, 10.801], [3.747, 9.662, 12.283], [9.147, 3.828, 6.843], [1.614, 5.299, 5.584], [4.606, 1.637, 13.96], [8.038, 7.598, 5.382], [1.598, 0.23, 5.632], [6.657, 4.666, 8.978], [1.607, 3.85, 6.389], [4.051, 5.562, 8.901], [10.165, 6.702, 6.747], [6.602, 9.758, 5.861], [7.095, 1.193, 10.974], [1.216, 6.734, 6.308], [-0.076, 4.201, 11.141], [4.509, 0.415, 12.91], [4.988, 9.926, 9.751], [2.69, 1.112, 6.464], [5.601, 3.615, 12.328], [3.914, 8.549, 13.492], [8.705, 9.746, 12.806], [4.391, 8.983, 10.948], [1.057, 0.337, 12.882], [8.066, 5.465, 8.899], [4.363, 3.011, 8.94], [8.144, 0.622, 12.08], [8.619, 6.443, 6.346], [5.19, 9.317, 8.232], [2.451, 5.576, 8.656], [8.099, 9.102, 6.012], [5.049, 3.796, 21.329], [3.58, 7.296, 22.716], [2.284, 2.049, 23.091], [3.637, 2.476, 19.27], [4.726, 9.046, 23.142], [3.411, 5.06, 18.846], [8.816, 6.36, 18.586], [7.579, 3.798, 21.139], [8.848, 1.667, 19.22], [6.166, 5.546, 21.619], [0.915, 2.049, 21.616], [8.716, 9.703, 18.522], [6.464, 5.263, 19.495], [10.082, 8.318, 16.692], [0.916, 9.048, 21.614], [8.396, 3.618, 19.126], [9.977, 2.046, 23.143], [-0.098, 0.319, 18.71], [5.065, 7.016, 18.173], [2.285, 9.051, 23.088], [2.283, 5.552, 23.09], [3.579, 0.296, 22.719], [7.125, 0.374, 18.953], [6.416, 2.344, 19.418], [1.747, 3.763, 18.92], [4.96, 0.46, 18.018], [3.745, 1.46, 15.363], [4.233, 5.746, 14.284], [8.552, 9.512, 16.368], [2.33, 7.298, 21.131], [2.083, 3.224, 17.033], [4.724, 5.545, 23.141], [1.034, 5.678, 19.524], [7.534, 5.549, 23.095], [7.256, 0.691, 16.91], [5.523, 1.709, 16.541], [-0.201, 3.799, 21.329], [6.408, 9.063, 19.553], [-0.2, 7.298, 21.328], [9.978, 9.048, 23.142], [8.83, 7.298, 22.721], [-0.341, 0.651, 16.736], [1.997, 0.32, 17.56], [5.005, 3.902, 18.902], [6.766, 4.276, 13.161], [0.133, 7.221, 18.278], [3.578, 3.795, 22.719], [7.58, 0.298, 21.137], [7.183, 8.177, 16.907], [7.536, 2.05, 23.096], [7.581, 7.297, 21.137], [1.386, 1.612, 16.086], [1.105, 1.845, 19.538], [6.167, 2.048, 21.621], [3.645, 9.105, 19.452], [6.099, 1.649, 14.608], [7.976, 3.863, 17.18], [2.329, 0.298, 21.133], [5.051, 0.298, 21.329], [8.832, 0.296, 22.72], [-0.199, 0.298, 21.325], [0.915, 5.549, 21.615], [3.32, 7.194, 19.139], [4.726, 2.047, 23.146], [6.167, 9.047, 21.619], [3.201, 0.476, 19.138], [5.053, 7.297, 21.328], [8.829, 3.797, 22.723], [7.535, 9.05, 23.094], [6.995, 7.282, 18.729], [2.327, 3.798, 21.135], [9.977, 5.548, 23.144], [3.11, 6.886, 13.62], [8.755, 5.198, 15.068], [-0.305, 3.765, 18.318], [0.632, 9.016, 19.444], [8.291, 9.707, 14.346], [8.12, 2.385, 13.912], [1.554, 8.954, 15.967], [4.981, 8.892, 17.016], [2.3, 6.685, 12.052], [9.629, 4.403, 16.354], [6.362, 5.002, 15.311], [2.75, 5.39, 16.367], [0.706, 1.847, 12.368], [2.146, 7.415, 17.636], [5.285, 3.598, 16.98], [0.354, 5.637, 16.732], [8.54, 5.506, 12.705]]}, "run_times": ["melt and quench of 2 cells with the learned potential PET-MAD, 64 runs (161 atoms): 1,928 to 7,036 s each on 4 vCPUs (AMD EPYC, Intel Xeon).", "r²SCAN relaxation, 127 runs (161 atoms): 103 to 718 s each on 16 vCPUs (AMD EPYC, Intel Xeon).", "HSE06 single point, 4 runs (161 atoms): 745 to 790 s each on 16 vCPUs (AMD EPYC, Intel Xeon)."]}